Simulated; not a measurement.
{"formula": "UO2(IO3)2", "space_group": "P2_1/c", "property": "electric field gradients and quadrupole couplings", "method": {"name": "r²SCAN", "program": "dft", "known_error": "In our tests on 74 crystals, 83 quadrupole couplings of various elements lay typically 10% from the measured ones, and within 25% four times in five, though small ones can be far off."}, "notes": ["The gradients are for atoms at rest. Vzz is the tensor's principal value of largest size. A coupling is the size of eQVzz/h, for the isotope's tabulated quadrupole moment Q (Stone, IAEA, INDC(NDS)-0833, 2021). A site's number counts its element's sites in the structure's order. The gradients are calculated with harder PAW data than usual, which can change the gradients at elements other than U by about a tenth.", "Spin–orbit coupling is left out, which can move the gradients at and beside U and I. In our tests it moved some heavy elements' by next to nothing, and Bi's in Bi₂Se₃ by over half.", "The remaining notes are on the crystal's structure and ground state.", "Where empty 5f levels set the gap, that in r²SCAN can be far narrower than a hybrid functional's, and we haven't tested it against measurement.", "With spin–orbit coupling a gap in r²SCAN is usually too narrow, so it needn't be nearer the real one than the gap without."], "structure": {"cell": {"a": 4.247, "b": 16.581, "c": 5.731, "beta": 117.58}, "sites": [["U", "2a", 0, 0, 0], ["I", "4e", 0.4011, 0.162, 0.7202], ["O", "4e", 0.1635, 0.6306, 0.7439], ["O", "4e", 0.1816, 0.0554, 0.3013], ["O", "4e", 0.4214, 0.0642, 0.8883], ["O", "4e", 0.4443, 0.7261, 0.4964]], "relaxed_in": "r²SCAN", "starting_structure": "a measured one from the Crystallography Open Database"}, "values": {"sites": {"U": {"Vzz_1e21_V_per_m2": 88.8, "asymmetry": 0.12, "Vzz_axis": "towards a neighbouring O"}, "I": {"Vzz_1e21_V_per_m2": -59.9, "asymmetry": 0.34, "isotope": "127I", "quadrupole_coupling_size_MHz": 996, "highest_NQR_line_MHz": 292}, "O1": {"Vzz_1e21_V_per_m2": 14.5, "asymmetry": 0.21, "isotope": "17O", "quadrupole_coupling_size_MHz": 8.96, "highest_NQR_line_MHz": 2.67}, "O2": {"Vzz_1e21_V_per_m2": 1.81, "asymmetry": 0.16, "isotope": "17O", "quadrupole_coupling_size_MHz": 1.12, "highest_NQR_line_MHz": 0.334}, "O3": {"Vzz_1e21_V_per_m2": 12.9, "asymmetry": 0.29, "isotope": "17O", "quadrupole_coupling_size_MHz": 7.99, "highest_NQR_line_MHz": 2.36}, "O4": {"Vzz_1e21_V_per_m2": 14.9, "asymmetry": 0.11, "isotope": "17O", "quadrupole_coupling_size_MHz": 9.24, "highest_NQR_line_MHz": 2.76}}}, "ground_state": {"method": "r²SCAN", "program": "dft", "energy_above_hull_meV_per_atom": 0, "magnetic_order": "none"}, "notes_on_the_results": {"notes": ["Among the atoms of U, Vzz lies along 2 different directions."]}, "run_times": {"this_property": ["r²SCAN single point with electric field gradients (22 atoms, 120 k-points, 800 eV cutoff): 74 s on 16 vCPUs (AMD EPYC)."]}}